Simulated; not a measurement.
{"formula": "IrAl4Ge", "space_group": "I4_1/amd", "property": "surface energy and work function", "of": {"face": "(0 0 1)", "termination": "half a plane of Al, with IrGe at 1.48 Å beneath it as cut"}, "method": {"name": "r²SCAN on a slab", "program": "dft", "known_error": "In our r²SCAN tests, work functions were 0.2 eV too low on average and up to 0.7 (37 faces of 16 crystals), and five elements' mean surface energies within 21% of measurement; compounds' are untested."}, "notes": ["The surface stress is rough: in our test on one face of a metal, it went from 0.8 to 1.9 N/m with the mesh and the thickness.", "The cut leaves half of one plane on each side, and a face that ends in a whole plane can have very different values.", "The cut breaks 16.7 Al–Al (2.72 to 2.96 Å), 11.2 Al–Ge (2.66 Å) and 11.2 Ir–Al (2.50 Å) bonds per nm², besides 11.2 Al–Al (2.99 Å) contacts, for the two new faces together.", "The slab is bare and stoichiometric. A learned potential (PET-OMat) chose its cut and starting positions, from which r²SCAN relaxed it. A reconstruction may have been missed, and no other thickness was tried.", "The values leave out spin–orbit coupling."], "structure": {"origin_choice": 2, "cell": {"a": 5.985, "c": 11.818}, "sites": [["Ir", "4a", 0, 0.75, 0.125], ["Al", "16f", 0.227, 0, 0], ["Ge", "4b", 0, 0.25, 0.375]], "relaxed_in": "r²SCAN", "starting_structure": "a calculated one from the Alexandria database", "slab": {"atoms": 24, "thickness_A": 11.8, "surface_cell": {"a": 5.99, "b": 5.99, "gamma": 90.0}}}, "values": {"surface_energy_J_per_m2": 1.77, "work_function_eV": 4.15, "tensile_surface_stress_averaged_over_directions_N_per_m": 1.2, "outer_atoms_move_out_from_slab_middle_A": {"Al": -0.38}}, "ground_state": {"method": "r²SCAN", "program": "dft", "energy_above_hull_meV_per_atom": 0, "magnetic_order": "none"}, "notes_on_the_results": {"notes": ["Relaxing forms new Al–Al bonds of 2.67 Å in place of severed ones.", "Another cut of this face gives 1.87 J/m², as the mean of its two sides.", "Another cut of this face gives 1.74 J/m²."]}, "run_times": {"this_property": ["The learned potential PET-OMat, first guess at the structure, which DFT may not use (12 atoms): 7 s on 4 vCPUs (Intel Xeon).", "The learned potential PET-OMat, screening and relaxations of candidate slabs, 3 runs (at most 112 atoms): from 55 s (1 face) to 4.5 min (12 faces) on 16 vCPUs (AMD EPYC), summing to 6.9 min.", "r²SCAN relaxation in a fixed cell, 6 runs (cell with vacuum): from 16 s (24 atoms, 49 k-points, 4 steps) to 57 s (48 atoms, 20 k-points, 7 steps) on 16 vCPUs (AMD EPYC), summing to 3.3 min.", "r²SCAN single point, 11 runs: from 17 s (12 atoms, 1,100 k-points) to 60 s (24 atoms, 520 k-points) on 16 vCPUs, summing to 6.0 min.", "Together these used 4.3 vCPU-hours.", "These runs were for 6 cuts of its faces together."]}}